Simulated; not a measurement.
{"formula": "CaHf(PO4)2", "space_group": "C2/m", "property": "Seebeck coefficient against doping and temperature", "of": {"carriers": "electrons"}, "method": {"name": "Boltzmann equation at a constant relaxation time, on HSE06's bands with spin–orbit coupling, as our own script fitted them to its levels and r²SCAN's", "program": "The DFT code and BoltzTraP2 26.3.1", "known_error": "In our only tests with gaps over 1 eV in r²SCAN, on three oxides and TiCoSb, whose gaps reach 2.2 eV, it fell short of all 14 measured coefficients, typically by a third."}, "notes": ["BoltzTraP2 interpolated the bands from 248 k-points that symmetry leaves distinct, and misses further points near the edges by about 1 meV.", "Each mass is that of one parabolic band with as many electrons and the same conductivity or Seebeck coefficient.", "The values without an axis are for grains of all orientations side by side. In so low a symmetry the axes are the conductivity's principal ones, which are found anew at each doping and temperature.", "While one sign of carrier conducts, the coefficient depends on how the relaxation time changes with energy, and not on its length. The second set of values has scattering in proportion to the density of states, which in doped crystals missed measurements by more, nearly always falling short, and sometimes had the wrong sign.", "Doping only moves the Fermi level in the static crystal's bands, which is crude at 10²¹ per cm³. Phonon drag and polarons are left out, and whether the crystal can be so doped or so heated isn't calculated.", "The remaining notes are on the crystal's structure and ground state.", "The gap in r²SCAN is typically 20 to 30% too narrow, by our tests."], "caution": "Some of these results are doubtful; see the notes after them.", "structure": {"cell": {"a": 8.19, "b": 5.335, "c": 7.172, "beta": 89.69}, "sites": [["Ca", "2a", 0, 0, 0], ["Hf", "2c", 0, 0, 0.5], ["P", "4i", 0.3575, 0, 0.2641], ["O", "4i", 0.2396, 0, 0.4313], ["O", "4i", 0.2763, 0, 0.0777], ["O", "8j", 0.033, 0.2621, 0.7147]], "relaxed_in": "r²SCAN", "starting_structure": "a calculated one, made by putting other elements into a structure from the Materials Project or the Crystallography Open Database and relaxing it with the learned potential PET-OMat"}, "values": {"net_doping_per_cm3": [1e+18, 1e+19, 1e+20, 1e+21], "seebeck_coefficient_microvolt_per_K": {"300 K": [-542, -345, -163, -60], "600 K": [-646, -448, -257, -106], "900 K": [-706, -508, -313, -138]}, "seebeck_coefficient_with_scattering_by_density_of_states_microvolt_per_K": {"300 K": [-482, -287, -112, -7], "600 K": [-574, -376, -185, -42], "900 K": [-632, -434, -239, -76]}, "seebeck_coefficient_by_axis_microvolt_per_K": {"best conducting": {"300 K": [-546, -350, -169, -72], "600 K": [-660, -462, -272, -123], "900 K": [-724, -526, -332, -154]}, "second": {"300 K": [-540, -343, -161, -50], "600 K": [-636, -438, -246, -88], "900 K": [-690, -492, -296, -117]}, "third": {"300 K": [-534, -337, -154, -34], "600 K": [-621, -423, -230, -66], "900 K": [-669, -471, -275, -94]}}, "conductivity_over_relaxation_time_1e18_per_ohm_m_s": {"300 K": [0.019, 0.19, 1.8, 14], "600 K": [0.017, 0.17, 1.6, 13], "900 K": [0.014, 0.14, 1.4, 12]}, "conductivity_over_relaxation_time_by_axis_1e18_per_ohm_m_s": {"best conducting": {"300 K": [0.029, 0.29, 2.8, 25], "600 K": [0.026, 0.26, 2.6, 24], "900 K": [0.024, 0.24, 2.4, 22]}, "second": {"300 K": [0.017, 0.17, 1.6, 11], "600 K": [0.014, 0.14, 1.4, 9.9], "900 K": [0.011, 0.11, 1.1, 8.4]}, "third": {"300 K": [0.012, 0.12, 1.1, 6.4], "600 K": [0.0093, 0.092, 0.87, 5.4], "900 K": [0.0068, 0.068, 0.65, 4.4]}}, "fermi_level_above_the_conduction_band_bottom_eV": {"300 K": [-0.1, -0.04, 0.04, 0.2], "600 K": [-0.26, -0.14, -0.01, 0.17], "900 K": [-0.45, -0.27, -0.08, 0.15]}, "conductivity_mass_in_electron_masses": {"300 K": [1.5, 1.5, 1.5, 2.0], "600 K": [1.7, 1.7, 1.8, 2.2], "900 K": [2.0, 2.0, 2.0, 2.4]}, "seebeck_mass_in_electron_masses": {"300 K": [1.5, 1.5, 1.5, 2.0], "600 K": [1.6, 1.6, 1.7, 1.9], "900 K": [1.7, 1.7, 1.8, 1.8]}, "highest_power_factor_over_relaxation_time_1e10_W_per_m_K2_s": {"300 K": 5.1, "600 K": 15, "900 K": 23}, "doping_at_that_power_factor_per_cm3": {"300 K": 1e+21, "600 K": 7e+20, "900 K": 7e+20}, "seebeck_coefficient_at_that_power_factor_microvolt_per_K": {"300 K": -60, "600 K": -129, "900 K": -162}, "with_a_coefficient_of_at_least_100_microvolt_per_K": {"highest_power_factor_over_relaxation_time_1e10_W_per_m_K2_s": {"300 K": 5.1}, "doping_at_that_power_factor_per_cm3": {"300 K": 2e+20}, "seebeck_coefficient_at_that_power_factor_microvolt_per_K": {"300 K": -129}}, "gap_of_these_bands_eV": 6.21}, "ground_state": {"method": "r²SCAN", "program": "dft", "energy_above_hull_meV_per_atom": 35, "magnetic_order": "none"}, "notes_on_the_results": {"notes": ["The bands are r²SCAN's, corrected by a fit to HSE06's own levels at 54 k-points. Near the edges the fit misses a point that is left out of it by about 1 meV, on average.", "The bands have a gap of 6.21 eV, against a gap of 4.96 eV in r²SCAN with spin–orbit coupling.", "Within 0.3 eV of their bottom, the conduction bands have minima at the zone-boundary point k = (1, 0, 0) (one valley). Here k is in the reciprocal axes of the conventional cell. Valleys with a barrier of under 15 meV between them count as one.", "The highest power factor is sought among the dopings of 10¹⁷ to 10²¹ per cm³ that give the coefficient the carriers' own sign, and leave the Fermi level within 0.5 eV of the gap. At 300 K it is still rising at one of those limits. At 300 K its coefficient is under 100 μV/K in size, so the carriers' own conduction of heat would leave a poor thermoelectric.", "The remaining notes are on the crystal's structure and ground state.", "The crystal lies 35 meV per atom above another structure of this formula, one built by analogy with a form of CaZrP₂O₈, in space group Pnma."]}, "run_times": {"this_property": ["r²SCAN+SOC single point with band energies, 4 runs (12 atoms, 60 k-points): from 12 s to 27 s (both of those: bands at 104 k-points) on 16 vCPUs, summing to 67 s.", "Gaussian-process model of a hybrid's correction to the bands, 3 runs: 1 to 2 s each on 4 vCPUs (AMD EPYC), summing to 5 s.", "HSE06+SOC single point with band energies, 2 runs (12 atoms, 24 k-points, light settings): 96 s (bands at 19 k-points) and 98 s (bands at 24 k-points) on 16 vCPUs (Intel Xeon).", "BoltzTraP2, band interpolation and Boltzmann transport (12 atoms, 9 bands, 248 irreducible k-points): 7 s on 4 vCPUs (AMD EPYC).", "BoltzTraP2, band interpolation and search for valleys (12 atoms, 9 bands, 248 irreducible k-points): 3 s on 4 vCPUs (AMD EPYC).", "Together these used 71 vCPU-minutes."]}}